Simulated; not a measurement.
{"formula": "FeZr4Se8", "space_group": "C2/m", "property": "altermagnetism and spin splitting", "method": {"name": "r²SCAN", "program": "dft", "known_error": "Its classing of a given order agreed with a second analysis for all 137 antiferromagnets in our tests, so it is as sure as the calculated order and structure."}, "notes": ["The remaining notes are on the crystal's structure and ground state.", "Without a U, r²SCAN can turn an insulating sulfide or selenide with moments into a metal, as r²SCAN did GaV₄S₈ in our tests, though most such metals had no gap in HSE06 either.", "r²SCAN can give a metal moments that are too large, or that the real one lacks, and can choose the wrong order.", "r²SCAN puts the magnetic metals Cr, Fe and Co too low in energy beside many of their compounds, so this crystal's energy above the hull may be too high."], "structure": {"cell": {"a": 12.37, "b": 7.557, "c": 9.014, "beta": 133.55}, "sites": [["Fe", "2a", 0, 0, 0], ["Zr", "4h", 0, 0.2429, 0.5], ["Zr", "4i", 0.2467, 0, 0.9947], ["Se", "4i", 0.2133, 0, 0.6673], ["Se", "4i", 0.2886, 0, 0.3322], ["Se", "8j", 0.0347, 0.2502, 0.8316]], "relaxed_in": "r²SCAN", "starting_structure": "a calculated one from the Materials Project"}, "values": {"is_altermagnet": false, "largest_spin_moment_within_a_sphere_μB": 3.11}, "ground_state": {"method": "r²SCAN", "program": "dft", "energy_above_hull_meV_per_atom": 49, "magnetic_order": "antiferromagnetic"}, "notes_on_the_results": {"notes": ["In the calculated order, spins are parallel out to 7.25 Å, and opposed in 2/3 of the Fe–Fe pairs at 7.55 Å and in all at 8.98 Å. The real crystal's pattern can be another.", "It isn't an altermagnet, since a translation takes one spin's atoms to the other's, which makes the two spins' bands the same at every k-point. None of the orders that were searched is one."]}}